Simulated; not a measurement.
{"formula": "CaMg(CO3)2", "space_group": "R-3", "property": "the elastic constants, and the bulk, shear and Young's moduli", "method": {"name": "small strains, starting from the crystal as relaxed in revPBE+D3", "program": "our DFT code", "run_in": "revPBE+D3", "as_run": ["Our DFT code strained the relaxed crystal, in revPBE+D3."], "by_quantity": ["bulk modulus: revPBE+D3, Hill's mean"], "in_general": "The cell is strained slightly along each independent direction, its atoms are relaxed, and the elastic constants are read from the stresses, in the ground state's own method and magnetic order. The moduli are Hill's means for a dense polycrystal at 0 K. They say how a perfect crystal gives at first, and nothing of when it yields or breaks. Our DFT code, VASP or ABINIT gives the forces and stresses, and our own scripts fit the constants to them. Outside our DFT code they also relax the atoms, and they correct VASP's stress for its cutoff."}, "notes": ["Our DFT code strained the relaxed crystal, in revPBE+D3."], "structure": {"cell": {"a": 4.847, "c": 15.993}, "sites": [["Ca", "3a", 0, 0, 0], ["Mg", "3b", 0, 0, 0.5], ["C", "6c", 0, 0, 0.2429], ["O", "18f", 0.0327, 0.282, 0.244]], "relaxed_in": "revPBE+D3", "starting_structure": "a measured one from the Crystallography Open Database"}, "values": {"bulk_modulus_in_GPa": 90, "shear_modulus_in_GPa": 45, "Young's_modulus_in_GPa": 117}, "notes_on_the_results": {"notes": ["Elastic constants in GPa (atoms relaxed under strains of about 1%, x along a and y in the plane of a and b): C₁₁ = 197, C₁₂ = 65.1, C₁₃ = 56.1, C₃₃ = 106, C₄₄ = 40.1, C₁₄ = 18.7, C₁₅ = −11.5.", "A polycrystal, by Hill's mean: bulk modulus 90.5 GPa, shear modulus 45.4 GPa, Young's modulus 117 GPa, Poisson's ratio 0.29."]}, "run_times": {"this_calculation": ["Our DFT code, revPBE+D3 relaxation in a fixed cell for the elastic constants, 4 runs (10 atoms, 196 k-points, 5 steps): 10 to 31 s each on 16 vCPUs (Intel Xeon), summing to 73 s."]}}